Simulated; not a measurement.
{"series": "Core levels of the products of the adsorption of the compounds MCl3 on bare β-Ga₂O₃(010)", "what_changes": "the central atom M", "about": "These values are gathered from the members' own records, and the series may have further members that aren't given here. A pair of members is compared in the methods that have both. The methods disagree on it if two put it in opposite orders, each by more than any stated margin, and it's otherwise too close to tell if one is within that margin. Signs are counted likewise. A percentage is null where the mean size is within the margin. Agreement between methods doesn't show that they're right.", "quantities": [{"quantity": "shift of the named atom's line from the free molecule's, in eV", "methods_and_checks": ["Plane-wave PAW DFT in VASP 6.6.1, as the difference of total energies with and without a core hole, corrected on a surface for the hole's periodic images. Each functional takes the same structure, which r²SCAN+rVV10 in our DFT code relaxed, mostly from a learned potential's proposal. Each element's binding energies are tied to one measured line, so the functionals' agreement on their size shows little, and it's their changes between members that test them. The runs have a frozen core, and on our test molecules r²SCAN's 2p shifts of Al, Si, P and S were on average 6 to 7% larger than all-electron PySCF's, by up to 0.6 eV, and some metals' were off by as large a share or more. A small shift whose initial- and final-state parts nearly cancel can be off by a larger one. A member with unlike atoms of an element gives the sort that its note names. Unless the quantity names an element, that atom can be of another element from one member to the next, as the one that binds comes first. Outside metals each face has its own zero, its vacuum level, so a change of binding energy between faces includes that of their potentials, and spectra wouldn't show it as it stands. Members can differ in their site and coverage, and their own records have the known errors."], "members": [{"member": "BCl3", "note": "1s of B in BCl2, bonded to 2 Cl, and to 2 O of the surface; counted from free BCl3's B bonded to 3 Cl; its sort is unchecked against measurements", "r²SCAN": -0.66, "HSE06": -0.7, "PBEsol": -0.71}, {"member": "AlCl3", "note": "2p3/2 of Al in AlCl2, bonded to 2 Cl, and to 2 O of the surface; counted from free AlCl3's Al bonded to 3 Cl; its sort is unchecked against measurements", "r²SCAN": -1.8, "HSE06": -1.82, "PBEsol": -1.82}], "agreement": {"margin": 0.1, "all methods": {"on_each_member's_sign": {"agree": 2, "disagree": 0}, "on_each_pair's_order": {"agree": 1, "disagree": 0}}, "HSE06 against r²SCAN": {"on_each_member's_sign": {"agree": 2, "disagree": 0}, "on_each_pair's_order": {"agree": 1, "disagree": 0}, "mean_difference": -0.03, "mean_absolute_difference_as_percent_of_the_mean_size": 2.4, "mean_absolute_difference_in_changes_between_members_as_percent_of_their_mean_size": 1.8}, "PBEsol against r²SCAN": {"on_each_member's_sign": {"agree": 2, "disagree": 0}, "on_each_pair's_order": {"agree": 1, "disagree": 0}, "mean_difference": -0.035, "mean_absolute_difference_as_percent_of_the_mean_size": 2.8, "mean_absolute_difference_in_changes_between_members_as_percent_of_their_mean_size": 2.6}}}, {"quantity": "Cl 2p3/2 binding energy from the clean face's vacuum level, in eV", "methods_and_checks": ["Plane-wave PAW DFT in VASP 6.6.1, as the difference of total energies with and without a core hole, corrected on a surface for the hole's periodic images. Each functional takes the same structure, which r²SCAN+rVV10 in our DFT code relaxed, mostly from a learned potential's proposal. Each element's binding energies are tied to one measured line, so the functionals' agreement on their size shows little, and it's their changes between members that test them. The runs have a frozen core, and on our test molecules r²SCAN's 2p shifts of Al, Si, P and S were on average 6 to 7% larger than all-electron PySCF's, by up to 0.6 eV, and some metals' were off by as large a share or more. A small shift whose initial- and final-state parts nearly cancel can be off by a larger one. A member with unlike atoms of an element gives the sort that its note names. Unless the quantity names an element, that atom can be of another element from one member to the next, as the one that binds comes first. Outside metals each face has its own zero, its vacuum level, so a change of binding energy between faces includes that of their potentials, and spectra wouldn't show it as it stands. Members can differ in their site and coverage, and their own records have the known errors."], "members": [{"member": "BCl3", "note": "2p3/2 of Cl, bonded to 2 Ga of the surface; its sort is unchecked against measurements", "r²SCAN": 205.18, "HSE06": 205.2, "PBEsol": 205.19}, {"member": "AlCl3", "note": "2p3/2 of Cl in AlCl2, bonded to Al, and to Ga of the surface; its sort is unchecked against measurements", "r²SCAN": 205.97, "HSE06": 205.98, "PBEsol": 205.91}], "agreement": {"margin": 0.1, "all methods": {"on_each_member's_sign": {"agree": 2, "disagree": 0}, "on_each_pair's_order": {"agree": 1, "disagree": 0}}, "HSE06 against r²SCAN": {"on_each_member's_sign": {"agree": 2, "disagree": 0}, "on_each_pair's_order": {"agree": 1, "disagree": 0}, "mean_difference": 0.015, "mean_absolute_difference_as_percent_of_the_mean_size": 0.0, "mean_absolute_difference_in_changes_between_members_as_percent_of_their_mean_size": 1.3}, "PBEsol against r²SCAN": {"on_each_member's_sign": {"agree": 2, "disagree": 0}, "on_each_pair's_order": {"agree": 1, "disagree": 0}, "mean_difference": -0.025, "mean_absolute_difference_as_percent_of_the_mean_size": 0.0, "mean_absolute_difference_in_changes_between_members_as_percent_of_their_mean_size": 8.9}}}, {"quantity": "shift from the substrate's own line, of a surface atom that the species has changed, in eV", "methods_and_checks": ["Plane-wave PAW DFT in VASP 6.6.1, as the difference of total energies with and without a core hole, corrected on a surface for the hole's periodic images. Each functional takes the same structure, which r²SCAN+rVV10 in our DFT code relaxed, mostly from a learned potential's proposal. Each element's binding energies are tied to one measured line, so the functionals' agreement on their size shows little, and it's their changes between members that test them. The runs have a frozen core, and on our test molecules r²SCAN's 2p shifts of Al, Si, P and S were on average 6 to 7% larger than all-electron PySCF's, by up to 0.6 eV, and some metals' were off by as large a share or more. A small shift whose initial- and final-state parts nearly cancel can be off by a larger one. A member with unlike atoms of an element gives the sort that its note names. Unless the quantity names an element, that atom can be of another element from one member to the next, as the one that binds comes first. Outside metals each face has its own zero, its vacuum level, so a change of binding energy between faces includes that of their potentials, and spectra wouldn't show it as it stands. Members can differ in their site and coverage, and their own records have the known errors."], "members": [{"member": "BCl3", "note": "2p3/2 of surface Ga bonded to 3 O, and to Cl of the species; the mean of 2 at 0.09 and 1 at 1.07 in r²SCAN; its sort is unchecked against measurements", "r²SCAN": 0.42, "HSE06": 0.41, "PBEsol": 0.44}, {"member": "AlCl3", "note": "2p3/2 of surface Ga bonded to 3 O, and to Cl of the species; its sort is unchecked against measurements", "r²SCAN": 0.14, "HSE06": 0.12, "PBEsol": 0.16}], "agreement": {"margin": 0.1, "all methods": {"on_each_member's_sign": {"agree": 2, "disagree": 0}, "on_each_pair's_order": {"agree": 1, "disagree": 0}}, "HSE06 against r²SCAN": {"on_each_member's_sign": {"agree": 2, "disagree": 0}, "on_each_pair's_order": {"agree": 1, "disagree": 0}, "mean_difference": -0.015, "mean_absolute_difference_as_percent_of_the_mean_size": 5.4, "mean_absolute_difference_in_changes_between_members_as_percent_of_their_mean_size": 3.6}, "PBEsol against r²SCAN": {"on_each_member's_sign": {"agree": 2, "disagree": 0}, "on_each_pair's_order": {"agree": 1, "disagree": 0}, "mean_difference": 0.02, "mean_absolute_difference_as_percent_of_the_mean_size": 7.1, "mean_absolute_difference_in_changes_between_members_as_percent_of_their_mean_size": 0.0}}}]}